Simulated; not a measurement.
{"material": "amorphous SiO₂/largely crystalline HfO₂ with an oxide layer of 50% Ga and 50% Ti", "family": "dipole layers between amorphous silica and largely crystalline hafnia", "design": {"dopant": "Ga", "codopant": "Ti", "share": 50}, "added_cations_1e14_per_cm2": {"Ga": 3.63, "Ti": 3.63}, "method": "Learned potentials made this structure. NEP89 quenched the two films, and PET-MAD relaxed them, and then, with every mass set to 25 u, melted the middle of the stack at 5000 K, held it at 3200 K for 4.5 ps, cooled it to 1400 K in 9 ps and then to 100 K, and relaxed it. r²SCAN at 500 eV (PAW, Γ point, dipole correction) then relaxed it for up to 12 steps, towards 0.12 eV/Å. Atoms tagged 0 stayed where the potentials put them, and those tagged 2 moved as one body. The undoped stacks' and crystalline oxides' values were calculated beforehand in the DFT code, with the same PAW files. A threshold shift is the vacuum step of a blank, which is the same stack with a layer of HfO₂, less this stack's.", "check_against_measurements": "This method missed its check: for six elements, differences between mean shifts were 0.32 V off, where 0.25 was allowed and predicting no change gives 0.44. That supports a large change's direction, and not its size. The other quantities are unchecked. No measured shift was compared for Ga. Measured with Ti alone, in other stacks: about +0.25 V for 1 nm of its oxide (Maeng et al., Applied Physics Letters 96, 082905, 2010).", "limits": "There is no silicon channel, gate metal or fixed charge, and the layer was put at the interface by hand. The potentials have no explicit long-range electrostatics. PET-MAD's energies favour large dipoles more than r²SCAN's do, so it probably exaggerates differences between layers. The slab's free faces can set its gap. The melt's height is fixed by an assumed volume for each oxide, which the added thickness mostly repeats.", "note": "This is one small glass. Its step scatters from glass to glass by 0.6 to 1.2 V, depending on the layer, so only the mean of many is a prediction. A state's shares are as the DFT code divides it among the atoms, and another division would give other shares.", "zero_of_the_shifts": "The blank only adds HfO₂ to HfO₂, which should shift nothing, yet its vacuum step lies 0.26 ± 0.05 V from that of the stack with no layer, for an unknown cause. So the zero of these shifts is unsure by about that much, and those from the blank were mostly more negative than the measured ones.", "threshold_shift_of_all_cells_V": {"mean": 0.102, "standard_error": 0.063, "cells": 127, "mean_from_the_stack_with_no_layer": 0.364}, "r2SCAN": {"vacuum_step_hafnia_less_silica_eV": -2.225, "slab_gap_eV": 2.813, "highest_filled_state_shares": {"O": 0.96, "Si": 0.03, "Hf": 0.0, "Ga": 0.01, "Ti": 0.0}, "lowest_empty_state_shares": {"O": 0.22, "Si": 0.01, "Hf": 0.07, "Ga": 0.0, "Ti": 0.69}, "threshold_shift_V": 0.607, "largest_force_left_eV_per_angstrom": 0.115, "dopants": {"Ga": {"effective_coordination_number": 4.19, "oxygen_bond_angstrom": 1.869, "share_of_its_oxygens_on_Si": 0.31, "share_of_its_oxygens_on_Hf": 0.69}, "Ti": {"effective_coordination_number": 4.18, "oxygen_bond_angstrom": 1.858, "share_of_its_oxygens_on_Si": 0.33, "share_of_its_oxygens_on_Hf": 0.67}}, "Si_O_Si_bridges": 42, "oxygens_on_one_Si": 12, "O_O_bonds": 0}, "structure_from_the_learned_potentials": {"cell_angstrom": [10.5, 10.5, 29.0], "elements": "O O O O O O Si Si O Si Si O Si Si O O O Si O O O O O Si O Si O O O O O O Si O O Si Si Si O Si O O O O Si O O O Si O O Si Si Si O Si O O O Si O Si O O O Si O O O Si O O O Hf O Hf O O Hf O O O O O Hf Hf O O O O O O Hf O Hf O O O O Hf O O O O O O Hf Hf Hf Hf O O Hf O O O Hf Hf O O O Hf O O O Hf Hf Hf O Hf O O O Hf Hf O O Hf O O O O O Hf Ga O O O O O O Ga Ti O Ga Ti O Ga Ti Ti O O O O O O", "tags": "0100101101011100000011111000011001011101100101010000111000100011111111112112211222121222121121121111222111121211222221222121222221211211121121111111111111111111111111", "positions_angstrom": [[6.141, 8.973, 7.473], [10.251, 3.812, 12.263], [9.391, 1.949, 9.233], [10.166, 5.298, 6.427], [1.186, 8.224, 10.218], [6.963, 2.756, 8.586], [8.342, 3.192, 9.362], [2.208, 1.081, 14.942], [1.742, 6.793, 5.655], [4.494, 8.998, 10.694], [8.683, 5.002, 7.033], [8.603, 0.245, 11.196], [8.705, 4.269, 12.182], [1.54, 9.365, 11.401], [5.403, 3.307, 6.628], [3.148, 7.397, 7.832], [1.824, 9.548, 8.156], [3.17, 6.574, 6.427], [3.683, 3.306, 8.606], [4.172, 9.455, 9.222], [5.924, 9.748, 11.053], [9.614, 7.318, 14.203], [8.703, 5.905, 12.018], [3.264, 3.589, 10.159], [4.62, 7.378, 10.529], [0.199, 6.823, 6.177], [8.494, 9.266, 6.749], [4.538, 7.1, 5.699], [6.724, 8.22, 5.178], [3.592, 2.318, 11.124], [2.313, 3.711, 12.959], [7.877, 6.436, 6.812], [0.592, 8.653, 8.743], [1.718, 4.032, 10.438], [10.077, 9.801, 9.227], [9.879, 0.589, 10.177], [8.841, 8.218, 15.202], [6.139, 7.088, 14.35], [7.638, 0.006, 8.987], [7.525, 6.921, 11.58], [4.784, 7.755, 14.915], [3.407, 5.007, 6.679], [8.854, 4.558, 8.607], [1.23, 6.002, 12.224], [5.357, 8.448, 6.116], [8.406, 1.889, 15.73], [4.016, 9.436, 6.458], [4.864, 2.991, 13.357], [8.147, 7.855, 5.967], [7.968, 3.675, 6.348], [6.979, 1.038, 6.64], [7.304, 10.127, 7.461], [3.422, 2.547, 12.729], [5.152, 5.915, 10.059], [7.953, 8.219, 10.693], [4.506, 4.257, 7.594], [0.11, 7.644, 7.579], [5.345, 5.358, 8.508], [6.732, 7.494, 12.907], [3.329, 9.028, 7.907], [9.567, 7.525, 5.199], [6.842, 2.643, 6.976], [8.05, 3.518, 10.903], [8.758, 3.17, 18.23], [3.199, 9.441, 11.552], [7.474, 9.788, 10.496], [4.176, 4.822, 10.722], [2.241, 10.012, 15.353], [6.625, 5.916, 10.691], [1.23, 4.437, 11.971], [1.022, 8.857, 12.822], [0.8, 0.356, 11.036], [10.302, 3.621, 23.82], [3.452, 6.625, 15.899], [10.247, 5.048, 20.199], [10.301, 10.312, 22.295], [5.051, 9.193, 22.008], [9.325, 8.277, 16.793], [4.92, 5.985, 19.527], [5.05, 6.471, 21.808], [5.052, 3.942, 21.998], [6.799, 3.622, 23.818], [10.183, 0.012, 20.186], [8.551, 9.197, 22.002], [5.102, 1.968, 19.842], [6.801, 5.06, 22.288], [10.303, 6.428, 23.76], [10.299, 1.178, 23.772], [8.738, 0.492, 17.98], [1.55, 9.192, 22.003], [6.888, 5.416, 20.198], [2.998, 5.296, 20.061], [1.55, 7.719, 23.392], [5.12, 1.624, 17.918], [4.136, 3.538, 17.103], [8.552, 3.946, 22.006], [4.024, 9.817, 17.451], [1.564, 6.497, 15.095], [7.942, 5.883, 18.002], [5.055, 9.352, 19.107], [5.058, 1.22, 21.811], [8.551, 6.474, 21.806], [3.298, 8.868, 23.822], [6.373, 0.059, 20.06], [3.79, 7.816, 19.791], [1.605, 9.29, 18.922], [10.126, 2.314, 16.618], [1.551, 2.472, 23.397], [9.978, 9.366, 18.504], [5.05, 7.721, 23.395], [10.13, 4.208, 15.799], [0.773, 1.748, 15.113], [10.303, 5.058, 22.289], [3.301, 6.425, 23.764], [1.555, 6.469, 21.806], [10.299, 8.869, 23.819], [3.301, 10.306, 22.294], [1.66, 0.876, 19.608], [6.8, 6.428, 23.763], [6.801, 8.87, 23.821], [8.552, 1.226, 21.811], [1.376, 4.034, 19.354], [1.553, 3.939, 22.002], [6.639, 9.491, 17.32], [3.302, 3.619, 23.819], [3.302, 5.058, 22.289], [8.55, 7.724, 23.39], [5.052, 2.474, 23.393], [3.303, 1.177, 23.763], [8.764, 1.665, 19.645], [1.547, 1.219, 21.814], [7.021, 2.637, 20.023], [1.167, 5.7, 18.066], [6.801, 10.312, 22.296], [8.834, 6.444, 19.741], [8.245, 8.341, 19.121], [5.27, 3.958, 18.881], [8.551, 2.474, 23.397], [0.829, 0.593, 17.668], [0.225, 2.4, 19.773], [6.805, 1.179, 23.771], [2.948, 2.567, 19.47], [4.278, 5.723, 17.549], [1.934, 7.22, 19.244], [2.213, 9.589, 17.097], [2.456, 7.722, 17.248], [7.794, 3.835, 13.46], [2.882, 1.225, 13.478], [6.043, 0.617, 15.214], [7.338, 7.441, 15.484], [8.503, 9.75, 14.873], [4.719, 0.63, 16.383], [7.348, 7.836, 17.551], [5.776, 3.51, 16.088], [0.774, 7.199, 13.475], [6.176, 3.752, 14.302], [5.742, 5.521, 14.356], [7.24, 4.123, 18.704], [7.613, 0.343, 16.041], [1.104, 4.962, 16.283], [5.888, 7.515, 18.648], [10.49, 7.636, 19.614], [3.576, 0.125, 20.117], [3.322, 1.805, 15.999], [2.965, 4.588, 15.788], [1.385, 3.353, 17.453]]}, "structure_after_r2SCAN": {"cell_angstrom": [10.5, 10.5, 29.0], "elements": "O O O O O O Si Si O Si Si O Si Si O O O Si O O O O O Si O Si O O O O O O Si O O Si Si Si O Si O O O O Si O O O Si O O Si Si Si O Si O O O Si O Si O O O Si O O O Si O O O Hf O Hf O O Hf O O O O O Hf Hf O O O O O O Hf O Hf O O O O Hf O O O O O O Hf Hf Hf Hf O O Hf O O O Hf Hf O O O Hf O O O Hf Hf Hf O Hf O O O Hf Hf O O Hf O O O O O Hf Ga O O O O O O Ga Ti O Ga Ti O Ga Ti Ti O O O O O O", "tags": "0100101101011100000011111000011001011101100101010000111000100011111111112112211222121222121121121111222111121211222221222121222221211211121121111111111111111111111111", "positions_angstrom": [[6.141, 8.973, 7.473], [10.323, 3.804, 12.304], [9.391, 1.949, 9.233], [10.166, 5.298, 6.427], [1.178, 8.205, 10.212], [6.963, 2.756, 8.586], [8.346, 3.191, 9.361], [2.621, 0.916, 14.882], [1.742, 6.793, 5.655], [4.504, 8.985, 10.686], [8.683, 5.002, 7.033], [8.604, 0.231, 11.194], [8.807, 4.32, 12.138], [1.542, 9.338, 11.394], [5.403, 3.307, 6.628], [3.148, 7.397, 7.832], [1.824, 9.548, 8.156], [3.17, 6.574, 6.427], [3.683, 3.306, 8.606], [4.172, 9.455, 9.222], [5.935, 9.728, 11.056], [9.961, 6.993, 14.266], [8.86, 5.932, 11.835], [3.322, 3.543, 10.158], [4.65, 7.369, 10.525], [0.199, 6.823, 6.177], [8.494, 9.266, 6.749], [4.538, 7.1, 5.699], [6.724, 8.22, 5.178], [3.756, 2.27, 11.074], [2.386, 3.509, 12.952], [7.877, 6.436, 6.812], [0.592, 8.653, 8.743], [1.76, 3.88, 10.454], [10.077, 9.801, 9.227], [9.881, 0.582, 10.181], [9.181, 8.017, 15.136], [6.386, 7.152, 14.356], [7.638, 0.006, 8.987], [7.621, 6.904, 11.482], [5.143, 7.952, 14.99], [3.407, 5.007, 6.679], [8.854, 4.558, 8.607], [1.483, 5.878, 12.2], [5.357, 8.448, 6.116], [8.982, 1.666, 15.605], [4.016, 9.436, 6.458], [5.007, 3.066, 13.271], [8.147, 7.855, 5.967], [7.968, 3.675, 6.348], [6.979, 1.038, 6.64], [7.304, 10.127, 7.461], [3.602, 2.471, 12.677], [5.165, 5.9, 10.063], [7.96, 8.213, 10.588], [4.506, 4.257, 7.594], [0.11, 7.644, 7.579], [5.345, 5.358, 8.508], [6.943, 7.444, 12.886], [3.329, 9.028, 7.907], [9.567, 7.525, 5.199], [6.842, 2.643, 6.976], [8.109, 3.51, 10.919], [9.1, 3.045, 18.12], [3.199, 9.402, 11.542], [7.474, 9.788, 10.479], [4.18, 4.814, 10.726], [2.552, 9.845, 15.262], [6.637, 5.882, 10.713], [1.337, 4.315, 11.986], [1.05, 8.783, 12.812], [0.797, 0.329, 11.056], [10.642, 3.527, 23.732], [3.924, 6.501, 15.752], [10.597, 4.946, 20.116], [10.641, 10.217, 22.206], [5.391, 9.099, 21.919], [9.658, 8.177, 16.72], [5.271, 5.874, 19.416], [5.39, 6.377, 21.72], [5.392, 3.847, 21.91], [7.139, 3.528, 23.729], [10.545, -0.083, 20.096], [8.891, 9.102, 21.914], [5.464, 1.889, 19.769], [7.141, 4.966, 22.2], [10.643, 6.333, 23.672], [10.639, 1.084, 23.683], [9.055, 0.356, 17.919], [1.89, 9.097, 21.915], [7.23, 5.304, 20.114], [3.348, 5.187, 19.986], [1.89, 7.625, 23.304], [5.494, 1.502, 17.866], [4.358, 3.382, 17.058], [8.892, 3.852, 21.918], [4.405, 9.692, 17.396], [2.022, 6.424, 14.987], [8.279, 5.763, 17.926], [5.361, 9.245, 19.097], [5.398, 1.126, 21.722], [8.891, 6.38, 21.717], [3.638, 8.773, 23.734], [6.723, -0.058, 20.0], [4.124, 7.692, 19.723], [1.95, 9.18, 18.772], [10.598, 2.214, 16.558], [1.891, 2.378, 23.308], [10.321, 9.259, 18.415], [5.39, 7.626, 23.306], [10.593, 4.11, 15.784], [1.233, 1.667, 15.067], [10.643, 4.964, 22.2], [3.641, 6.331, 23.676], [1.895, 6.374, 21.718], [10.639, 8.774, 23.731], [3.641, 10.211, 22.206], [2.006, 0.766, 19.504], [7.14, 6.334, 23.675], [7.141, 8.775, 23.732], [8.892, 1.132, 21.723], [1.752, 3.938, 19.297], [1.893, 3.845, 21.914], [7.016, 9.382, 17.186], [3.642, 3.525, 23.731], [3.642, 4.963, 22.201], [8.89, 7.63, 23.302], [5.392, 2.38, 23.305], [3.643, 1.083, 23.675], [9.104, 1.555, 19.541], [1.887, 1.125, 21.725], [7.378, 2.545, 19.937], [1.482, 5.582, 18.004], [7.141, 10.218, 22.207], [9.183, 6.342, 19.652], [8.602, 8.232, 19.045], [5.608, 3.844, 18.785], [8.891, 2.379, 23.309], [1.169, 0.541, 17.6], [0.582, 2.307, 19.621], [7.145, 1.085, 23.683], [3.32, 2.451, 19.436], [4.625, 5.616, 17.471], [2.277, 7.11, 19.139], [2.625, 9.387, 16.983], [2.862, 7.545, 17.165], [7.877, 4.05, 13.457], [3.271, 1.078, 13.414], [6.506, 0.58, 15.162], [7.663, 7.282, 15.434], [8.836, 9.521, 14.707], [5.198, 0.47, 16.347], [7.675, 7.746, 17.482], [6.027, 3.43, 15.984], [1.078, 7.093, 13.439], [6.255, 3.861, 14.255], [5.713, 5.658, 14.471], [7.588, 4.02, 18.589], [8.076, 0.19, 15.916], [1.551, 4.919, 16.197], [6.252, 7.444, 18.625], [10.844, 7.538, 19.525], [3.9, -0.009, 20.052], [3.752, 1.597, 15.932], [3.382, 4.477, 15.642], [1.999, 3.286, 17.377]]}, "run_times": ["melt and quench of 2 cells with the learned potential PET-MAD, 64 runs (166 atoms): 3,446 to 5,649 s each on 4 vCPUs (AMD EPYC).", "r²SCAN relaxation, 128 runs (166 atoms): 92 to 744 s each on 16 vCPUs (AMD EPYC, Intel Xeon).", "HSE06 single point, 4 runs (166 atoms): 446 to 1,304 s each on 16 vCPUs (AMD EPYC, Intel Xeon)."]}